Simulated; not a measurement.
{"formula": "Ba2BiInO6", "space_group": "Fm-3m", "property": "Seebeck coefficient against doping and temperature", "of": {"carriers": "holes"}, "method": {"name": "Boltzmann equation at a constant relaxation time, on HSE06's bands with spin–orbit coupling", "program": "The DFT code and BoltzTraP2 26.3.1", "known_error": "In our tests on five undoped semimetals at 300 K, it had the wrong sign in two, and missed the measured coefficients by 8 to 79 μV/K, while it gave another, Fe₂VAl, a false gap of about 1 eV. In later tests with the DFT code on ScAs and WSi₂, whose bands overlap by over 1 eV, it had the right signs, and missed their small coefficients by up to 7 μV/K. In our tests on 16 doped crystals with gaps under 1 eV in r²SCAN, it missed 66 measured coefficients by 20 μV/K in the median, and nine in ten by under 70. Our tests had bands that were fitted to HSE06's levels at fewer k-points."}, "notes": ["Each mass is that of one parabolic band with as many holes and the same conductivity or Seebeck coefficient. Those are of the holes alone, and count the undoped crystal's own among them.", "While one sign of carrier conducts, the coefficient depends on how the relaxation time changes with energy, and not on its length. The second set of values has scattering in proportion to the density of states, which in doped crystals missed measurements by more, nearly always falling short, and sometimes had the wrong sign.", "Doping only moves the Fermi level in the static crystal's bands, which is crude at 10²¹ per cm³. Phonon drag and polarons are left out, and whether the crystal can be so doped or so heated isn't calculated.", "The remaining notes are on the crystal's structure and ground state.", "The ground state's two gaps alone don't show whether spin–orbit coupling has inverted the bands.", "The gap of an oxide of Zn, Cd, In or tetravalent Sn in r²SCAN is often half the real one."], "caution": "Some of these results are doubtful; see the notes after them.", "values": {"net_doping_per_cm3": [1e+18, 1e+19, 1e+20, 1e+21], "seebeck_coefficient_microvolt_per_K": {"300 K": [683, 485, 288, 110], "600 K": [779, 582, 385, 201], "900 K": [170, 624, 441, 249]}, "seebeck_coefficient_with_scattering_by_density_of_states_microvolt_per_K": {"300 K": [652, 454, 257, 65], "600 K": [506, 522, 326, 135], "900 K": [-517, -296, 353, 188]}, "conductivity_over_relaxation_time_1e18_per_ohm_m_s": {"300 K": [0.03, 0.3, 3.0, 25], "600 K": [0.024, 0.24, 2.3, 21], "900 K": [0.041, 0.2, 1.9, 18]}, "undoped_seebeck_coefficient_microvolt_per_K": {"600 K": -507, "900 K": -334}, "undoped_seebeck_coefficient_with_scattering_by_density_of_states_microvolt_per_K": {"600 K": -682, "900 K": -428}, "undoped_conductivity_over_relaxation_time_1e18_per_ohm_m_s": {"600 K": 0.002, "900 K": 0.066}, "undoped_carriers_of_each_sign_per_cm3": {"600 K": 1e+16, "900 K": 3.6e+17}, "fermi_level_below_the_valence_band_top_eV": {"300 K": [-0.15, -0.09, -0.03, 0.06], "600 K": [-0.35, -0.23, -0.11, 0.02], "900 K": [-0.57, -0.4, -0.22, -0.03]}, "conductivity_mass_in_electron_masses": {"300 K": [0.94, 0.94, 0.95, 1.1], "600 K": [1.2, 1.2, 1.2, 1.3], "900 K": [1.4, 1.4, 1.5, 1.5]}, "seebeck_mass_in_electron_masses": {"300 K": [4.3, 4.3, 4.3, 4.0], "600 K": [4.6, 4.6, 4.6, 4.8], "900 K": [4.8, 4.8, 4.8, 4.9]}, "highest_power_factor_over_relaxation_time_1e10_W_per_m_K2_s": {"300 K": 34, "600 K": 87, "900 K": 110}, "doping_at_that_power_factor_per_cm3": {"300 K": 4e+20, "600 K": 1e+21, "900 K": 1e+21}, "seebeck_coefficient_at_that_power_factor_microvolt_per_K": {"300 K": 168, "600 K": 201, "900 K": 249}, "gap_of_these_bands_eV": 0.9}, "structure": {"cell": {"a": 8.463}, "sites": [["Ba", "8c", 0.25, 0.25, 0.25], ["Bi", "4a", 0, 0, 0], ["In", "4b", 0.5, 0.5, 0.5], ["O", "24e", 0.247, 0, 0]], "relaxed_in": "r²SCAN", "starting_structure": "a calculated one from the Materials Cloud three-dimensional crystals database, as copied in the data set Massive Atomic Diversity"}, "ground_state": {"method": "r²SCAN", "program": "dft", "energy_above_hull_meV_per_atom": 0, "magnetic_order": "none"}, "notes_on_the_results": {"notes": ["HSE06's levels were calculated at every k-point. A rough fit to them, from r²SCAN's bands, served only to choose the first of those k-points.", "The bands have a gap of 0.90 eV, against a gap of 0.11 eV in r²SCAN with spin–orbit coupling. HSE06 was made self-consistent on a thin k-mesh, which can widen a narrow gap by about 0.05 eV.", "Within 0.3 eV of their top, the valence bands have maxima at Γ (one valley, shared by 2 bands) and at Γ (one valley, shared by 3 bands, 0.12 eV lower).", "The sums count the calculated bands' states within 1.2 eV of the band edges, with BoltzTraP2's limit on the Fermi function's argument (fd._FD_XMAX) set to 60. For the second set, our script finds the mean squared velocity at each energy in bins of 0.005 meV, on up to eight randomly shifted k-meshes.", "BoltzTraP2 interpolated the bands from 114 k-points that symmetry leaves distinct, and misses further points near the edges by about 3 meV. As a check, the sums were repeated with those further points in the interpolation, with other random shifts. That changes the given tables of Seebeck coefficients and conductivities by 1% or less, with a coefficient's size taken as at least 86 μV/K and at most 500.", "The undoped crystal's own electrons and holes change the coefficient by 10 μV/K or more up to 10¹⁹ per cm³ at 900 K, and the second set's often at heavier doping and lower temperature too. Those values hang on the gap, and on giving electrons and holes the same relaxation time.", "The undoped values hang on the gap, and the coefficient above all on the assumption that electrons and holes have the same relaxation time. At 600 K they hold only for a perfect crystal, since a real one's defects can outnumber so few carriers. At 300 K so few carriers cross the gap that they aren't given.", "The highest power factor is sought among the dopings of 10¹⁷ to 10²¹ per cm³ that give the coefficient the carriers' own sign, and leave the Fermi level within 0.5 eV of the gap. At 600 and 900 K it is still rising at one of those limits."]}, "run_times": {"this_property": ["r²SCAN+SOC single point with band energies, 7 runs (10 atoms, 7×7×7 k-mesh): from 8 s (bands at 2 k-points) to 17 s (bands at 76 k-points) on 16 vCPUs (AMD EPYC), summing to 73 s.", "Gaussian-process model of a hybrid's correction to the bands, 4 runs: 1 to 3 s each on 4 vCPUs (Intel Xeon), summing to 7 s.", "HSE06+SOC single point with band energies, 5 runs (10 atoms, 3×3×3 k-mesh, light settings): from 45 s (bands at 14 k-points) to 13 min (bands at 132 k-points) on 16 vCPUs, summing to 18 min.", "BoltzTraP2, band interpolation and Boltzmann transport, 2 runs (10 atoms, 12 bands): 37 s (146 irreducible k-points) and 42 s (114 irreducible k-points) on 4 vCPUs (AMD EPYC).", "BoltzTraP2, band interpolation and search for valleys (10 atoms, 12 bands, 114 irreducible k-points): 15 s on 4 vCPUs (AMD EPYC).", "Together these used 5.1 vCPU-hours."]}}